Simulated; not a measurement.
{"material": "amorphous SiO₂/largely crystalline HfO₂ with an oxide layer of 75% Ge and 25% Y", "family": "dipole layers between amorphous silica and largely crystalline hafnia", "design": {"dopant": "Ge", "codopant": "Y", "share": 25}, "added_cations_1e14_per_cm2": {"Ge": 5.44, "Y": 1.81}, "method": "Learned potentials made this structure. NEP89 quenched the two films, and PET-MAD relaxed them, and then, with every mass set to 25 u, melted the middle of the stack at 5000 K, held it at 3200 K for 4.5 ps, cooled it to 1400 K in 9 ps and then to 100 K, and relaxed it. r²SCAN at 500 eV (PAW, Γ point, dipole correction) then relaxed it for up to 12 steps, towards 0.12 eV/Å. Atoms tagged 0 stayed where the potentials put them, and those tagged 2 moved as one body. The undoped stacks' and crystalline oxides' values were calculated beforehand in the DFT code, with the same PAW files. A threshold shift is the vacuum step of a blank, which is the same stack with a layer of HfO₂, less this stack's.", "check_against_measurements": "This method missed its check: for six elements, differences between mean shifts were 0.32 V off, where 0.25 was allowed and predicting no change gives 0.44. That supports a large change's direction, and not its size. The other quantities are unchecked. No measured shift was compared for Ge. Measured with Y alone, in other stacks: −0.14 V for 0.1 nm of its oxide, and −0.22 V for 0.7 nm (Zheng et al., IEEE Transactions on Electron Devices, 2022).", "limits": "There is no silicon channel, gate metal or fixed charge, and the layer was put at the interface by hand. The potentials have no explicit long-range electrostatics. PET-MAD's energies favour large dipoles more than r²SCAN's do, so it probably exaggerates differences between layers. The slab's free faces can set its gap. The melt's height is fixed by an assumed volume for each oxide, which the added thickness mostly repeats.", "note": "This is one small glass. Its step scatters from glass to glass by 0.6 to 1.2 V, depending on the layer, so only the mean of many is a prediction. A state's shares are as the DFT code divides it among the atoms, and another division would give other shares.", "zero_of_the_shifts": "The blank only adds HfO₂ to HfO₂, which should shift nothing, yet its vacuum step lies 0.26 ± 0.05 V from that of the stack with no layer, for an unknown cause. So the zero of these shifts is unsure by about that much, and those from the blank were mostly more negative than the measured ones. This layer's mean shift is negative from the blank and positive from the stack with no layer, so the calculation doesn't show which way it moves a threshold.", "threshold_shift_of_all_cells_V": {"mean": -0.084, "standard_error": 0.071, "cells": 126, "mean_from_the_stack_with_no_layer": 0.177}, "r2SCAN": {"vacuum_step_hafnia_less_silica_eV": -1.092, "slab_gap_eV": 3.811, "highest_filled_state_shares": {"O": 0.95, "Si": 0.0, "Hf": 0.04, "Ge": 0.0, "Y": 0.0}, "lowest_empty_state_shares": {"O": 0.6, "Si": 0.03, "Hf": 0.1, "Ge": 0.25, "Y": 0.02}, "threshold_shift_V": -1.293, "largest_force_left_eV_per_angstrom": 0.106, "dopants": {"Ge": {"effective_coordination_number": 4.03, "oxygen_bond_angstrom": 1.771, "share_of_its_oxygens_on_Si": 0.43, "share_of_its_oxygens_on_Hf": 0.57}, "Y": {"effective_coordination_number": 5.48, "oxygen_bond_angstrom": 2.292, "share_of_its_oxygens_on_Si": 0.25, "share_of_its_oxygens_on_Hf": 0.67}}, "Si_O_Si_bridges": 42, "oxygens_on_one_Si": 13, "O_O_bonds": 0}, "structure_from_the_learned_potentials": {"cell_angstrom": [10.5, 10.5, 29.0], "elements": "O Si Si Si O O O Si O O O Si Si O Si O Si Si Si O Si O O Si O O O Si Si O O O O O Si O O Si O O Si O O O O Si O O Si O O O O Si O Si O O O Si Si O O Si O O O O O O O O Hf O O Hf O O O O Hf O O Hf Hf O Hf O O O Hf O Hf O O O O O Hf O Hf O O O Hf O O Hf O O Hf Hf O O Hf O O O O Hf Hf O O O O Hf O Hf O O Hf O O O Hf O O O Hf O Hf O O Hf Ge O O O Y O Ge Ge Y O O O O O O O Ge O O O Ge O Ge", "tags": "11100011111001000110111001011001110001011000001100101011000001110010000121212211121221122211111221212111221211112122221122111122221211222222112111111111111111111111111", "positions_angstrom": [[4.362, 1.956, 14.903], [5.442, 3.316, 10.952], [6.398, 7.353, 9.085], [1.159, 3.825, 5.894], [6.919, 7.622, 5.909], [6.469, 1.469, 6.131], [10.4, 4.51, 9.993], [10.263, 5.538, 11.28], [10.2, 1.869, 12.718], [8.107, 0.766, 11.172], [5.793, 0.263, 9.88], [8.874, 3.632, 6.219], [10.361, 4.846, 8.394], [5.376, 8.484, 15.361], [3.841, 4.795, 5.698], [1.033, 4.197, 7.48], [7.846, 0.888, 6.808], [7.155, 1.087, 9.871], [4.623, 9.693, 9.882], [4.77, 3.497, 5.298], [7.217, 5.749, 11.63], [1.572, 9.518, 10.458], [2.243, 8.531, 12.788], [8.081, 8.376, 6.793], [1.217, 0.791, 8.13], [8.754, 5.27, 11.799], [1.856, 8.238, 7.311], [3.776, 9.144, 12.766], [0.7, 10.354, 9.35], [8.982, 2.022, 6.512], [10.392, 9.069, 8.763], [6.116, 4.575, 11.719], [5.28, 8.222, 9.853], [7.606, 8.238, 14.677], [2.26, 1.358, 7.028], [3.602, 4.779, 7.297], [3.718, 9.927, 8.521], [9.676, 0.78, 11.615], [2.317, 4.683, 5.105], [0.787, 5.145, 12.481], [3.887, 2.636, 13.469], [7.567, 8.204, 8.353], [1.594, 2.268, 5.879], [10.159, 4.002, 5.268], [4.715, 6.122, 5.376], [6.066, 3.047, 6.182], [3.647, 10.047, 14.124], [6.671, 2.608, 10.159], [0.318, 7.854, 7.787], [0.245, 6.421, 8.56], [10.396, 0.981, 10.186], [8.157, 9.908, 6.252], [2.338, 2.261, 13.147], [4.162, 3.597, 8.239], [0.067, 7.124, 11.002], [6.117, 7.521, 14.031], [7.372, 3.883, 5.657], [3.384, 2.216, 7.84], [7.768, 0.681, 8.394], [3.17, 9.232, 7.145], [5.41, 7.195, 6.386], [4.298, 3.788, 9.852], [7.098, 6.391, 10.151], [0.862, 2.17, 13.859], [5.585, 6.609, 7.901], [2.811, 0.039, 6.251], [3.979, 9.883, 11.358], [9.612, 7.793, 6.666], [8.996, 4.578, 7.542], [4.389, 8.449, 6.454], [5.712, 3.369, 7.754], [7.022, 6.767, 12.853], [4.152, 10.5, 23.466], [4.204, 10.063, 19.367], [5.624, 0.001, 22.081], [6.121, 10.439, 19.336], [2.86, 8.758, 23.838], [8.145, 6.999, 21.887], [9.017, 0.971, 16.448], [0.635, 0.017, 18.218], [4.885, 0.092, 15.749], [8.148, 3.5, 21.888], [1.588, 5.023, 20.192], [4.152, 3.5, 23.469], [6.736, 5.253, 22.373], [7.412, 7.105, 17.574], [2.591, 6.572, 16.94], [5.62, 7.002, 22.079], [0.053, 1.75, 23.889], [0.053, 8.752, 23.892], [0.085, 1.945, 17.431], [4.521, 6.825, 17.587], [7.982, 3.367, 19.757], [6.807, 1.755, 20.179], [9.392, 3.353, 16.629], [2.899, 0.001, 21.88], [5.3, 8.749, 23.894], [9.298, 5.568, 19.342], [9.404, 3.5, 23.469], [6.924, 5.214, 20.28], [1.486, 5.255, 22.367], [9.522, 2.079, 19.193], [4.12, 4.404, 16.463], [2.41, 7.451, 18.809], [1.49, 1.752, 22.366], [0.368, 7.004, 22.076], [9.479, 8.139, 19.626], [6.74, 1.75, 22.374], [3.895, 3.328, 19.158], [7.344, 3.798, 17.954], [7.429, 2.396, 16.452], [0.635, 6.812, 19.539], [5.624, 3.502, 22.082], [9.771, 8.732, 15.906], [1.488, 8.753, 22.365], [0.373, 0.002, 22.075], [0.051, 5.252, 23.892], [5.298, 5.252, 23.895], [5.822, 6.22, 15.067], [3.765, 2.584, 17.317], [9.402, 7.001, 23.469], [8.15, 10.494, 21.888], [9.558, 5.922, 14.924], [1.18, 8.994, 20.189], [6.047, 9.426, 17.443], [9.927, 10.171, 19.79], [2.897, 3.503, 21.885], [9.407, 10.498, 23.468], [8.111, 5.253, 23.842], [8.113, 1.753, 23.844], [2.522, 9.506, 18.526], [2.857, 5.257, 23.838], [6.694, 8.688, 20.212], [0.647, 6.17, 17.6], [6.738, 8.751, 22.372], [2.893, 7.01, 21.883], [0.372, 3.503, 22.076], [2.861, 1.754, 23.837], [4.149, 7.003, 23.467], [5.301, 1.75, 23.895], [7.758, 6.963, 19.766], [1.584, 1.941, 20.254], [8.111, 8.75, 23.845], [8.092, 9.776, 16.567], [0.738, 8.56, 11.752], [0.874, 1.034, 15.022], [1.802, 2.891, 17.492], [2.416, 8.537, 16.568], [1.42, 9.43, 14.861], [5.699, 1.613, 17.42], [0.675, 5.274, 14.216], [5.818, 7.659, 16.926], [9.074, 5.362, 17.132], [3.328, 0.486, 17.023], [6.681, 3.637, 15.14], [1.918, 6.097, 15.083], [0.595, 3.584, 14.615], [6.861, 0.482, 15.435], [0.153, 7.862, 13.564], [8.228, 10.175, 18.58], [2.439, 3.428, 20.066], [4.128, 4.243, 13.742], [4.955, 8.058, 12.985], [4.76, 2.364, 12.105], [9.274, 7.659, 14.565], [10.075, 9.831, 12.254], [5.2, 4.567, 15.085]]}, "structure_after_r2SCAN": {"cell_angstrom": [10.5, 10.5, 29.0], "elements": "O Si Si Si O O O Si O O O Si Si O Si O Si Si Si O Si O O Si O O O Si Si O O O O O Si O O Si O O Si O O O O Si O O Si O O O O Si O Si O O O Si Si O O Si O O O O O O O O Hf O O Hf O O O O Hf O O Hf Hf O Hf O O O Hf O Hf O O O O O Hf O Hf O O O Hf O O Hf O O Hf Hf O O Hf O O O O Hf Hf O O O O Hf O Hf O O Hf O O O Hf O O O Hf O Hf O O Hf Ge O O O Y O Ge Ge Y O O O O O O O Ge O O O Ge O Ge", "tags": "11100011111001000110111001011001110001011000001100101011000001110010000121212211121221122211111221212111221211112122221122111122221211222222112111111111111111111111111", "positions_angstrom": [[4.045, 1.831, 14.745], [5.351, 3.248, 10.943], [6.404, 7.336, 9.079], [1.159, 3.825, 5.894], [6.919, 7.622, 5.909], [6.469, 1.469, 6.131], [10.32, 4.485, 9.967], [10.1, 5.523, 11.222], [9.952, 1.948, 12.65], [8.027, 0.657, 11.128], [5.721, 0.273, 9.866], [8.874, 3.632, 6.219], [10.361, 4.846, 8.394], [5.048, 8.341, 15.173], [3.841, 4.795, 5.698], [1.033, 4.197, 7.48], [7.846, 0.888, 6.808], [7.098, 1.062, 9.848], [4.596, 9.661, 9.878], [4.77, 3.497, 5.298], [7.104, 5.66, 11.585], [1.471, 9.513, 10.477], [2.043, 8.312, 12.66], [8.081, 8.376, 6.793], [1.217, 0.791, 8.13], [8.626, 5.156, 11.78], [1.856, 8.238, 7.311], [3.542, 8.979, 12.647], [0.664, 10.372, 9.347], [8.982, 2.022, 6.512], [10.392, 9.069, 8.763], [5.989, 4.508, 11.73], [5.317, 8.222, 9.862], [7.318, 8.124, 14.599], [2.26, 1.358, 7.028], [3.602, 4.779, 7.297], [3.718, 9.927, 8.521], [9.58, 0.787, 11.579], [2.317, 4.683, 5.105], [0.672, 5.17, 12.377], [3.623, 2.523, 13.312], [7.567, 8.204, 8.353], [1.594, 2.268, 5.879], [10.159, 4.002, 5.268], [4.715, 6.122, 5.376], [6.066, 3.047, 6.182], [3.348, 9.913, 13.97], [6.623, 2.58, 10.177], [0.318, 7.854, 7.787], [0.245, 6.421, 8.56], [10.322, 0.987, 10.16], [8.157, 9.908, 6.252], [2.082, 2.136, 12.966], [4.162, 3.597, 8.239], [-0.234, 7.128, 10.92], [5.858, 7.394, 13.898], [7.372, 3.883, 5.657], [3.384, 2.216, 7.84], [7.768, 0.681, 8.394], [3.17, 9.232, 7.145], [5.41, 7.195, 6.386], [4.25, 3.78, 9.841], [7.051, 6.295, 10.1], [0.646, 2.157, 13.764], [5.585, 6.609, 7.901], [2.811, 0.039, 6.251], [3.861, 9.802, 11.306], [9.612, 7.793, 6.666], [8.996, 4.578, 7.542], [4.389, 8.449, 6.454], [5.712, 3.369, 7.754], [6.872, 6.72, 12.758], [3.606, 10.32, 23.199], [3.755, 9.943, 19.142], [5.078, -0.179, 21.814], [5.674, 10.298, 19.116], [2.314, 8.577, 23.571], [7.598, 6.819, 21.619], [8.663, 0.816, 16.242], [0.18, -0.1, 18.025], [4.525, -0.041, 15.61], [7.602, 3.32, 21.621], [1.089, 4.842, 19.924], [3.606, 3.32, 23.201], [6.19, 5.073, 22.105], [7.034, 6.98, 17.346], [2.224, 6.484, 16.817], [5.073, 6.821, 21.812], [-0.493, 1.57, 23.622], [-0.493, 8.571, 23.624], [-0.308, 1.837, 17.246], [4.155, 6.688, 17.408], [7.465, 3.236, 19.501], [6.306, 1.617, 19.931], [9.018, 3.206, 16.343], [2.353, -0.179, 21.613], [4.754, 8.569, 23.627], [8.827, 5.411, 19.108], [8.858, 3.32, 23.202], [6.414, 5.052, 20.009], [0.94, 5.075, 22.1], [9.023, 2.009, 18.92], [3.812, 4.247, 16.294], [1.984, 7.335, 18.654], [0.943, 1.572, 22.098], [-0.178, 6.824, 21.809], [9.004, 7.984, 19.381], [6.193, 1.57, 22.107], [3.482, 3.122, 19.01], [6.937, 3.673, 17.661], [7.069, 2.238, 16.205], [0.176, 6.663, 19.303], [5.078, 3.321, 21.814], [9.478, 8.659, 15.77], [0.942, 8.573, 22.097], [-0.173, -0.178, 21.808], [-0.495, 5.072, 23.624], [4.752, 5.072, 23.627], [5.556, 6.073, 14.909], [3.374, 2.452, 17.14], [8.856, 6.821, 23.201], [7.604, 10.314, 21.621], [9.312, 5.834, 14.755], [0.683, 8.83, 19.961], [5.631, 9.283, 17.249], [9.459, 10.004, 19.58], [2.351, 3.323, 21.617], [8.861, 10.318, 23.2], [7.564, 5.073, 23.575], [7.567, 1.573, 23.576], [2.065, 9.399, 18.344], [2.311, 5.077, 23.571], [6.201, 8.507, 19.952], [0.232, 6.048, 17.378], [6.192, 8.571, 22.104], [2.346, 6.83, 21.615], [-0.174, 3.323, 21.809], [2.314, 1.574, 23.57], [3.603, 6.822, 23.2], [4.755, 1.57, 23.627], [7.287, 6.8, 19.522], [1.073, 1.75, 19.988], [7.564, 8.57, 23.577], [7.732, 9.633, 16.382], [0.547, 8.507, 11.679], [0.602, 1.02, 14.922], [1.408, 2.834, 17.413], [2.063, 8.447, 16.425], [1.123, 9.402, 14.709], [5.306, 1.452, 17.218], [0.466, 5.257, 14.096], [5.443, 7.521, 16.728], [8.662, 5.202, 16.902], [2.896, 0.39, 16.815], [6.342, 3.483, 14.883], [1.698, 6.106, 14.926], [0.481, 3.577, 14.528], [6.491, 0.33, 15.251], [-0.13, 7.802, 13.441], [7.784, 10.063, 18.383], [1.932, 3.243, 19.77], [3.797, 4.136, 13.575], [4.714, 7.885, 12.824], [4.596, 2.265, 12.012], [8.999, 7.572, 14.445], [10.081, 9.905, 12.293], [4.878, 4.44, 14.915]]}, "run_times": ["melt and quench of 2 cells with the learned potential PET-MAD, 64 runs (167 atoms): 2,322 to 6,673 s each on 4 vCPUs (AMD EPYC, Intel Xeon).", "r²SCAN relaxation, 127 runs (167 atoms): 107 to 737 s each on 16 vCPUs (AMD EPYC, Intel Xeon).", "HSE06 single point, 4 runs (167 atoms): 471 to 529 s each on 16 vCPUs (AMD EPYC)."]}